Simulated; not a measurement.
{"material": "amorphous Ge₁₃Si₁₂Se₇₅", "family": "chalcogenide glasses", "design": {"Ge": 13, "As": 0, "Sb": 0, "Si": 12, "Ga": 0, "chalcogens": {"Se": 100}}, "nominal_atomic_percent": {"Ge": 13, "Si": 12, "Se": 75.0}, "method": "A learned potential (a NEP fitted to r²SCAN-D3) cooled 16 melts of about 400 atoms from 1400 K at 0.5 K/ps in LAMMPS. The melts were cooled under 0.1 GPa, which was then released. The densities and neighbours are the potential's, at 300 K, over the 16 that stayed amorphous. The mean coordination counts an atom's neighbours, which lie within 1.18 times the sum of the covalent radii. The neighbours are counted in the same way. The rest are means over small cells, which the potential quenched faster. r²SCAN-D3 in the DFT code relaxed the atoms without spin, in a cell whose volume the potential had set, and HSE06 was run on the result. A gap lies between a cell's highest filled and lowest empty levels at Γ. The gap without tail states leaves about four orbitals per hundred atoms out of each band. The formation energy is from the elements' crystals, with no correction. The quench is many orders of magnitude faster than any real melt's, and the glass has no hydrogen or pores, so a deposited film may be denser or lighter. This composition may crystallise or unmix when it is really melted. In tests r²SCAN-D3 lowered the potential's resting cells by 20 to 75 meV/atom, so the potential's structures are approximate.", "check_against_measurements": {"summary": "This method's density was compared with 44 bulk chalcogenide glasses. It was 5% low on average and 12% low at worst, and a change between any two was off by 4.4% (root mean square). Between like glasses of one series it did no better than keeping the volume of an atom constant. The error follows the composition, for a reason that is unchecked. Ge–As–Se glasses with at most 25% Ge and at least 60% Se were 6 to 10% too light and GeS₂ 12%, while selenides with 33 to 40% Ge were within 2%, glasses with Ga within about 3%, and tellurides 0 to 5% too light. The number density is the same quantity over the known mean mass, so it has the same errors. No deposited film was compared, and nor was any gap, formation energy or coordination number.", "properties": {"density": {"bar": "met", "least_change_taken_as_resolved": "13%"}, "number density": {"bar": "met", "least_change_taken_as_resolved": "13%"}}}, "density_g_per_cm3": {"mean": 3.585, "standard_error": 0.016}, "atoms_per_nm3": {"mean": 29.967, "standard_error": 0.137}, "mean_coordination": {"mean": 2.504, "standard_error": 0.001}, "formation_energy_ev_per_atom": {"mean": -0.204, "standard_error": 0.005}, "r2scan_gap_ev": {"mean": 1.211, "standard_error": 0.133}, "r2scan_gap_without_tail_states_ev": {"mean": 1.845, "standard_error": 0.068}, "hse06_gap_ev": {"mean": 1.796, "standard_error": 0.154}, "hse06_gap_without_tail_states_ev": {"mean": 2.469, "standard_error": 0.071}, "each_glass_density_g_per_cm3": [3.576, 3.642, 3.619, 3.647, 3.574, 3.494, 3.6, 3.57, 3.709, 3.625, 3.518, 3.601, 3.603, 3.602, 3.547, 3.432], "neighbours": {"Ge": {"Ge": {"number": 0.005, "distance_angstrom": 2.798}, "Se": {"number": 3.999, "distance_angstrom": 2.384}}, "Si": {"Se": {"number": 4.0, "distance_angstrom": 2.29}}, "Se": {"Ge": {"number": 0.693, "distance_angstrom": 2.384}, "Si": {"number": 0.64, "distance_angstrom": 2.29}, "Se": {"number": 0.672, "distance_angstrom": 2.372}}}, "small_cells": {"asked": 6, "relaxed": 6, "with_hse06": 6, "whose_relaxation_ended_early": 0, "with_crystalline_order": 0}, "run_times": ["a learned potential's quench at 0.5 K/ps in LAMMPS, 4 melts to a run, 4 runs (400 atoms): 4,455 to 8,179 s each on 4 vCPUs (AMD EPYC).", "a learned potential's quench of 6 small cells in LAMMPS (80 atoms): 312 s on 4 vCPUs (AMD EPYC).", "r²SCAN-D3 relaxation, 6 runs (80 atoms): 177 to 1,102 s each on 16 vCPUs (Intel Xeon).", "r²SCAN-D3 single point, 6 runs (80 atoms): 18 to 29 s each on 16 vCPUs (Intel Xeon).", "HSE06 single point, 6 runs (80 atoms): 51 to 81 s each on 16 vCPUs (AMD EPYC, Intel Xeon)."]}